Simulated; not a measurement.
{"formula": "NH6AsO4", "space_group": "I-42d", "property": "the elastic constants, and the bulk, shear and Young's moduli", "method": {"name": "small strains, starting from the crystal as relaxed in revPBE+D3", "program": "our DFT code", "run_in": "revPBE+D3", "as_run": ["Our DFT code strained the relaxed crystal, in revPBE+D3."], "in_general": "The cell is strained slightly along each independent direction, its atoms are relaxed, and the elastic constants are read from the stresses, in the ground state's own method and magnetic order. The moduli are Hill's means for a dense polycrystal at 0 K. They say how a perfect crystal gives at first, and nothing of when it yields or breaks. Our DFT code, VASP or ABINIT gives the forces and stresses, and our own scripts fit the constants to them. Outside our DFT code they also relax the atoms, and they correct VASP's stress for its cutoff.", "caveats": ["In the real crystal, the H of each of the shortest hydrogen bonds lies in one of two places at random. Here it lies midway between them."]}, "notes": ["Our DFT code strained the relaxed crystal, in revPBE+D3."], "caution": "Some of these results are doubtful; see the notes after them.", "structure": {"cell": {"a": 7.62, "c": 7.761}, "sites": [["N", "4a", 0, 0, 0], ["H", "8d", 0.3432, 0.25, 0.125], ["H", "16e", 0.019, 0.6108, 0.3251], ["As", "4b", 0, 0, 0.5], ["O", "16e", 0.0906, 0.6629, 0.874]], "relaxed_in": "revPBE+D3", "starting_structure": "a calculated one from the Materials Project"}, "values": {"bulk_modulus_in_GPa": null, "shear_modulus_in_GPa": null, "Young's_modulus_in_GPa": null}, "notes_on_the_results": {"notes": ["Stiffness: a strain of about 1% moves atoms by up to 0.26 Å, and that cell ends about 10 meV per atom below the relaxed crystal. So the crystal is unstable, or only a small barrier keeps it from a lower structure, and there are no reliable elastic constants. Atoms of the site H1 move furthest, one of them roughly along b, under the strain ε₃ = +1%, ε₆ = −1.5% (x along a and y in the plane of a and b).", "A linear fit to the stresses all the same gives, in GPa, C₁₁ = 83.8, C₁₂ = 23.5, C₁₃ = 21.8, C₃₃ = 29.1, C₄₄ = 11.1, C₆₆ = 23.4 (atoms relaxed under strains of about 1%, x along a and y in the plane of a and b). Hill's mean of those gives a bulk modulus of 32.3 GPa and a shear modulus of 15.9 GPa. These numbers may be far off, and don't count as results.", "That fit includes the lower structure's stress, so its numbers aren't this crystal's."]}, "run_times": {"this_calculation": ["Our DFT code, revPBE+D3 relaxation in a fixed cell for the elastic constants, 4 runs (24 atoms, 5×5×5 k-mesh): from 37 s (17 steps) to 89 s (19 steps) on 16 vCPUs, summing to 4.2 min."]}}